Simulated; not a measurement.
{"formula": "U2O2Te", "space_group": "I4/mmm", "property": "electric field gradients and quadrupole couplings", "method": {"name": "r²SCAN", "program": "dft", "known_error": "In our tests on 74 crystals, none a known magnet or with a U, 83 quadrupole couplings lay typically 10% from the measured ones, but small ones can be far off, and in four salts with nearly degenerate d orbitals Fe's Mössbauer splittings were mostly 1.6 to 3 times too large."}, "notes": ["The gradients are for atoms at rest. Vzz is the tensor's principal value of largest size. A coupling is the size of eQVzz/h, for the isotope's tabulated quadrupole moment Q (Stone, IAEA, INDC(NDS)-0833, 2021).", "Spin–orbit coupling is left out, which can move the gradients at and beside U and Te. In our tests it moved some heavy elements' by next to nothing, and Bi's in Bi₂Se₃ by over half.", "The gradients are those of the magnetic state, whose order, uneven filling of the orbitals or slight distortion can give a site a gradient or an asymmetry that the structure's symmetry forbids. Where it makes a site's atoms differ, the largest is given. An NQR line leaves out the hyperfine field of that order, which would split it.", "The remaining notes are on the crystal's structure and ground state.", "A partly filled 5f shell has several states in r²SCAN, and a calculation can end in one that is up to 0.1 eV per atom above the lowest, with another gap and another ranking of the magnetic orders. In our tests, r²SCAN's volumes for metals with moments on uranium ran from 4% too small to 7% too large.", "DFT can miss strong correlation in the 5f bands of uranium, so the real states at the Fermi level may be quite different.", "Without a U, r²SCAN can turn an insulating oxide or halide with moments into a metal.", "r²SCAN can give a metal moments that are too large, or that the real one lacks, and can choose the wrong order."], "caution": "Some of these results are doubtful; see the notes after them.", "structure": {"cell": {"a": 3.995, "c": 12.836}, "sites": [["U", "4e", 0, 0, 0.3471], ["O", "4d", 0, 0.5, 0.25], ["Te", "2a", 0, 0, 0]], "relaxed_in": "r²SCAN", "starting_structure": "a calculated one from the Materials Project"}, "values": {"sites": {"U": {"Vzz_1e21_V_per_m2": null}, "O": {"Vzz_1e21_V_per_m2": 0.5, "asymmetry": 0.56, "Vzz_axis": "along c", "isotope": "17O", "quadrupole_coupling_size_MHz": 0.308, "highest_NQR_line_MHz": 0.087}, "Te": {"Vzz_1e21_V_per_m2": -1.28, "asymmetry": 0.35}}}, "ground_state": {"method": "r²SCAN", "program": "dft", "energy_above_hull_meV_per_atom": 0, "magnetic_order": "ferromagnetic", "kind_of_order_is_decided_in_this_method": false}, "notes_on_the_results": {"notes": ["In 10²¹ V/m², Vzz comes out as +11.3 (asymmetry 0.24) at U. That isn't given as a value, since the f shell may be partly filled, and this calculation can't be relied on for which of its orbitals are filled.", "By Löwdin's projections, O's p orbital along the axis of Vzz holds 1.61 electrons, and the two across it 1.61 each on average. These counts move charge from anions to cations, so they compare only between sites with like neighbours, and to about 0.03 electron. In our tests an imbalance of under 0.2 electron followed the gradient poorly.", "At Te, a coarser mesh of k-points may change the gradient by up to a quarter, or by 0.04 × 10²¹ V/m² where it is small.", "The remaining notes are on the crystal's structure and ground state.", "One compound that might be among its lowest competing phases, U₁₇O₃₁ (from the Materials Project, space group Cm, with 48 atoms in its primitive cell), went uncalculated, so the energy above the hull may be too low.", "The ground state's moments on uranium are the spins alone, without the orbital moments that spin–orbit coupling brings. The real moments on uranium, and their order, may be quite different, and in many such metals they vanish.", "The magnetic order is undecided, since the lowest states are too close to rank with confidence.", "Spin–orbit coupling takes the ground state's density of states at the Fermi level from 0.23 to 0.28 per eV per atom."]}, "run_times": {"this_property": ["r²SCAN single point with electric field gradients, with its SCF unconverged, 2 runs (20 atoms, spin-polarised): 11 min (240 k-points) and 24 min (490 k-points) on 16 vCPUs (AMD EPYC).", "r²SCAN single point with electric field gradients, 2 runs (20 atoms, spin-polarised): 8.3 min (490 k-points) and 12 min (240 k-points) on 32 vCPUs (AMD EPYC).", "r²SCAN single point, with its SCF unconverged (20 atoms, 240 k-points, spin-polarised): 10 min on 16 vCPUs (AMD EPYC).", "r²SCAN single point (20 atoms, 240 k-points, spin-polarised): 56 min on 32 vCPUs (Intel Xeon).", "Together these used 53 vCPU-hours."]}}